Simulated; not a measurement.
{"series": "A molecule breaks one of a surface atom's bonds (the etchant: HF; the surface: amorphous SiO₂ with 2.1 OSiMe₃ and 2.1 OH per nm²; the site: 2; the bond: to *O (a back bond); the atom's end groups: (OH); the atom's bonds to the solid: 3)", "what_changes": "the proton's relay", "about": "These values are gathered from the members' own records, and the series may have further members that aren't given here. A pair of members is compared in the methods that have both. The methods disagree on it if two put it in opposite orders, each by more than any stated margin, and it's otherwise too close to tell if one is within that margin. Signs are counted likewise. A percentage is null where the mean size is within the margin. Agreement between methods doesn't show that they're right.", "quantities": [{"quantity": "the barrier from the lowest earlier minimum on the surface to the saddle, in eV", "methods_and_checks": ["Plane-wave PAW DFT on slabs in VASP 6.6.1, with no zero-point terms. A learned potential proposed the structures, r²SCAN+rVV10 converged them, and any other method is a single point on those. Where 17 saddles from the same search were set against experiments, mostly for small molecules on silicon and metals, r²SCAN+rVV10's energy from the gas was off by 0.38 eV on average (70% of their mean size), and too low in 16. Against seven measured activation energies of eliminations from silanes, halodisilanes and germanes in the gas, r²SCAN+rVV10 with zero-point terms was off by 0.18 eV on average (8%), and missed our mark on the changes between like reactions (0.28 eV off, or about 100% of their mean size). On those molecules ωB97M-V (7%) and CCSD(T) (5%) met our marks. The highest step of one atom's removal didn't predict the measured activation energies of eight whole etches of Si and SiO₂, and missed our mark. Three of those, all by halogens or their atoms, had a stage for which no path to a stable product was found, and the other five were off by 0.8 eV on average (about 80%). These checks, and any counts of repeated searches, are from calculations in our DFT code, another code. The quickest 26 of 28 steps that were searched afresh in both codes had the same sort of outcome, though in one a search found only a part of the path. Their r²SCAN+rVV10 barriers and other energies differed by a mean 0.018 eV (under 2%), and by at most 0.05 eV but for two reaction energies (0.13 and 0.28 eV), whose searches probably found different products. The other 2 weren't compared. RPBE has no dispersion term, so can put a state that dispersion binds, as it does a large adsorbed molecule, far too high. The methods' agreement is therefore also counted without it. A value “on a cluster” is a hybrid's on the slab, corrected to the named method on a cluster that is cut from it, and so isn't independent of that hybrid's."]}, {"quantity": "the largest rise on the whole way from the reactants to the products, any desorption included, in eV", "methods_and_checks": ["Plane-wave PAW DFT on slabs in VASP 6.6.1, with no zero-point terms. A learned potential proposed the structures, r²SCAN+rVV10 converged them, and any other method is a single point on those. Where 17 saddles from the same search were set against experiments, mostly for small molecules on silicon and metals, r²SCAN+rVV10's energy from the gas was off by 0.38 eV on average (70% of their mean size), and too low in 16. Against seven measured activation energies of eliminations from silanes, halodisilanes and germanes in the gas, r²SCAN+rVV10 with zero-point terms was off by 0.18 eV on average (8%), and missed our mark on the changes between like reactions (0.28 eV off, or about 100% of their mean size). On those molecules ωB97M-V (7%) and CCSD(T) (5%) met our marks. The highest step of one atom's removal didn't predict the measured activation energies of eight whole etches of Si and SiO₂, and missed our mark. Three of those, all by halogens or their atoms, had a stage for which no path to a stable product was found, and the other five were off by 0.8 eV on average (about 80%). These checks, and any counts of repeated searches, are from calculations in our DFT code, another code. The quickest 26 of 28 steps that were searched afresh in both codes had the same sort of outcome, though in one a search found only a part of the path. Their r²SCAN+rVV10 barriers and other energies differed by a mean 0.018 eV (under 2%), and by at most 0.05 eV but for two reaction energies (0.13 and 0.28 eV), whose searches probably found different products. The other 2 weren't compared. RPBE has no dispersion term, so can put a state that dispersion binds, as it does a large adsorbed molecule, far too high. The methods' agreement is therefore also counted without it. A value “on a cluster” is a hybrid's on the slab, corrected to the named method on a cluster that is cut from it, and so isn't independent of that hybrid's."]}, {"quantity": "the saddle's energy from the gas, in eV", "methods_and_checks": ["Plane-wave PAW DFT on slabs in VASP 6.6.1, with no zero-point terms. A learned potential proposed the structures, r²SCAN+rVV10 converged them, and any other method is a single point on those. Where 17 saddles from the same search were set against experiments, mostly for small molecules on silicon and metals, r²SCAN+rVV10's energy from the gas was off by 0.38 eV on average (70% of their mean size), and too low in 16. Against seven measured activation energies of eliminations from silanes, halodisilanes and germanes in the gas, r²SCAN+rVV10 with zero-point terms was off by 0.18 eV on average (8%), and missed our mark on the changes between like reactions (0.28 eV off, or about 100% of their mean size). On those molecules ωB97M-V (7%) and CCSD(T) (5%) met our marks. The highest step of one atom's removal didn't predict the measured activation energies of eight whole etches of Si and SiO₂, and missed our mark. Three of those, all by halogens or their atoms, had a stage for which no path to a stable product was found, and the other five were off by 0.8 eV on average (about 80%). These checks, and any counts of repeated searches, are from calculations in our DFT code, another code. The quickest 26 of 28 steps that were searched afresh in both codes had the same sort of outcome, though in one a search found only a part of the path. Their r²SCAN+rVV10 barriers and other energies differed by a mean 0.018 eV (under 2%), and by at most 0.05 eV but for two reaction energies (0.13 and 0.28 eV), whose searches probably found different products. The other 2 weren't compared. RPBE has no dispersion term, so can put a state that dispersion binds, as it does a large adsorbed molecule, far too high. The methods' agreement is therefore also counted without it. A value “on a cluster” is a hybrid's on the slab, corrected to the named method on a cluster that is cut from it, and so isn't independent of that hybrid's."]}, {"quantity": "the adsorption energy, in eV", "methods_and_checks": ["Plane-wave PAW DFT on slabs in VASP 6.6.1, with no zero-point terms. A learned potential proposed the structures, r²SCAN+rVV10 converged them, and any other method is a single point on those. Where 17 saddles from the same search were set against experiments, mostly for small molecules on silicon and metals, r²SCAN+rVV10's energy from the gas was off by 0.38 eV on average (70% of their mean size), and too low in 16. Against seven measured activation energies of eliminations from silanes, halodisilanes and germanes in the gas, r²SCAN+rVV10 with zero-point terms was off by 0.18 eV on average (8%), and missed our mark on the changes between like reactions (0.28 eV off, or about 100% of their mean size). On those molecules ωB97M-V (7%) and CCSD(T) (5%) met our marks. The highest step of one atom's removal didn't predict the measured activation energies of eight whole etches of Si and SiO₂, and missed our mark. Three of those, all by halogens or their atoms, had a stage for which no path to a stable product was found, and the other five were off by 0.8 eV on average (about 80%). These checks, and any counts of repeated searches, are from calculations in our DFT code, another code. The quickest 26 of 28 steps that were searched afresh in both codes had the same sort of outcome, though in one a search found only a part of the path. Their r²SCAN+rVV10 barriers and other energies differed by a mean 0.018 eV (under 2%), and by at most 0.05 eV but for two reaction energies (0.13 and 0.28 eV), whose searches probably found different products. The other 2 weren't compared. RPBE has no dispersion term, so can put a state that dispersion binds, as it does a large adsorbed molecule, far too high. The methods' agreement is therefore also counted without it. A value “on a cluster” is a hybrid's on the slab, corrected to the named method on a cluster that is cut from it, and so isn't independent of that hybrid's."], "members": [{"member": "HF", "note": "Its own record lists a doubt.", "r²SCAN+rVV10": -1.18, "CCSD(T) on a cluster": -0.94, "HSE06-D3(BJ)": -1.01, "rev-vdW-DF2": -1.04, "RPBE": -0.3, "ωB97M-V on a cluster": -0.98}, {"member": "H₂O", "note": "Its own record lists a doubt.", "r²SCAN+rVV10": -1.22, "CCSD(T) on a cluster": -0.99, "HSE06-D3(BJ)": -1.11, "rev-vdW-DF2": -1.12, "RPBE": -0.57, "ωB97M-V on a cluster": -1.06}, {"member": "NH₃", "note": "Its own record lists a doubt. In its adsorbed complex a proton is shared or has passed to a base.", "r²SCAN+rVV10": -1.56, "CCSD(T) on a cluster": -1.2, "HSE06-D3(BJ)": -1.4, "rev-vdW-DF2": -1.43, "RPBE": -0.35, "ωB97M-V on a cluster": -1.3}, {"member": "none", "note": "Its own record lists a doubt.", "r²SCAN+rVV10": -0.57, "HSE06-D3(BJ)": -0.46, "rev-vdW-DF2": -0.48, "RPBE": -0.16}], "agreement": {"margin": 0.03, "all methods but CCSD(T) on a cluster and RPBE and ωB97M-V on a cluster": {"on_each_member's_sign": {"agree": 4, "disagree": 0}, "on_each_pair's_order": {"agree": 6, "disagree": 0}}, "all methods": {"on_each_member's_sign": {"agree": 4, "disagree": 0}, "on_each_pair's_order": {"agree": 5, "disagree": 1}}, "HSE06-D3(BJ) against r²SCAN+rVV10": {"on_each_member's_sign": {"agree": 4, "disagree": 0}, "on_each_pair's_order": {"agree": 6, "disagree": 0}, "mean_difference": 0.137, "mean_absolute_difference_as_percent_of_the_mean_size": 12.1, "mean_absolute_difference_in_changes_between_members_as_percent_of_their_mean_size": 7.6}, "rev-vdW-DF2 against r²SCAN+rVV10": {"on_each_member's_sign": {"agree": 4, "disagree": 0}, "on_each_pair's_order": {"agree": 6, "disagree": 0}, "mean_difference": 0.115, "mean_absolute_difference_as_percent_of_the_mean_size": 10.2, "mean_absolute_difference_in_changes_between_members_as_percent_of_their_mean_size": 6.0}, "RPBE against r²SCAN+rVV10": {"on_each_member's_sign": {"agree": 4, "disagree": 0}, "on_each_pair's_order": {"agree": 5, "disagree": 1}, "mean_difference": 0.787, "mean_absolute_difference_as_percent_of_the_mean_size": 69.5, "mean_absolute_difference_in_changes_between_members_as_percent_of_their_mean_size": 87.4}, "CCSD(T) on a cluster against r²SCAN+rVV10": {"on_each_member's_sign": {"agree": 3, "disagree": 0}, "on_each_pair's_order": {"agree": 3, "disagree": 0}, "mean_difference": 0.277, "mean_absolute_difference_as_percent_of_the_mean_size": 21.0, "mean_absolute_difference_in_changes_between_members_as_percent_of_their_mean_size": 34.2}, "ωB97M-V on a cluster against r²SCAN+rVV10": {"on_each_member's_sign": {"agree": 3, "disagree": 0}, "on_each_pair's_order": {"agree": 3, "disagree": 0}, "mean_difference": 0.207, "mean_absolute_difference_as_percent_of_the_mean_size": 15.7, "mean_absolute_difference_in_changes_between_members_as_percent_of_their_mean_size": 26.3}}}, {"quantity": "the reaction energy, in eV", "methods_and_checks": ["Plane-wave PAW DFT on slabs in VASP 6.6.1, with no zero-point terms. A learned potential proposed the structures, r²SCAN+rVV10 converged them, and any other method is a single point on those. Where 17 saddles from the same search were set against experiments, mostly for small molecules on silicon and metals, r²SCAN+rVV10's energy from the gas was off by 0.38 eV on average (70% of their mean size), and too low in 16. Against seven measured activation energies of eliminations from silanes, halodisilanes and germanes in the gas, r²SCAN+rVV10 with zero-point terms was off by 0.18 eV on average (8%), and missed our mark on the changes between like reactions (0.28 eV off, or about 100% of their mean size). On those molecules ωB97M-V (7%) and CCSD(T) (5%) met our marks. The highest step of one atom's removal didn't predict the measured activation energies of eight whole etches of Si and SiO₂, and missed our mark. Three of those, all by halogens or their atoms, had a stage for which no path to a stable product was found, and the other five were off by 0.8 eV on average (about 80%). These checks, and any counts of repeated searches, are from calculations in our DFT code, another code. The quickest 26 of 28 steps that were searched afresh in both codes had the same sort of outcome, though in one a search found only a part of the path. Their r²SCAN+rVV10 barriers and other energies differed by a mean 0.018 eV (under 2%), and by at most 0.05 eV but for two reaction energies (0.13 and 0.28 eV), whose searches probably found different products. The other 2 weren't compared. RPBE has no dispersion term, so can put a state that dispersion binds, as it does a large adsorbed molecule, far too high. The methods' agreement is therefore also counted without it. A value “on a cluster” is a hybrid's on the slab, corrected to the named method on a cluster that is cut from it, and so isn't independent of that hybrid's. A relay comes back unchanged, so it can't change this energy. Any differences here only show which forms of the surface and the product each case's search found."], "members": [{"member": "HF", "note": "Its own record lists a doubt. It's to the lowest product found, which is at another bond or site than the path. The path's own is +0.42 eV in r²SCAN+rVV10.", "r²SCAN+rVV10": -1.02, "HSE06-D3(BJ)": -0.87, "rev-vdW-DF2": -0.94, "RPBE": -0.64}, {"member": "H₂O", "note": "Its own record lists a doubt. It's to the lowest product found, which is at another bond or site than the path. The path's own is +0.70 eV in r²SCAN+rVV10.", "r²SCAN+rVV10": -1.02, "HSE06-D3(BJ)": -0.87, "rev-vdW-DF2": -0.94, "RPBE": -0.65}, {"member": "NH₃", "note": "Its own record lists a doubt. In its adsorbed complex a proton is shared or has passed to a base. It's to the lowest product found, which is at another bond or site than the path. The path's own is +0.70 eV in r²SCAN+rVV10.", "r²SCAN+rVV10": -1.02, "HSE06-D3(BJ)": -0.87, "rev-vdW-DF2": -0.94, "RPBE": -0.65}, {"member": "none", "note": "Its own record lists a doubt. It's to the lowest product found, which is at another bond or site than the path. The path's own is +0.45 eV in r²SCAN+rVV10.", "r²SCAN+rVV10": -1.02, "HSE06-D3(BJ)": -0.87, "rev-vdW-DF2": -0.94, "RPBE": -0.65}], "agreement": {"margin": 0.03, "all methods but RPBE": {"on_each_member's_sign": {"agree": 4, "disagree": 0}, "on_each_pair's_order": {"agree": 0, "disagree": 0, "too_close_to_tell": 6}}, "all methods": {"on_each_member's_sign": {"agree": 4, "disagree": 0}, "on_each_pair's_order": {"agree": 0, "disagree": 0, "too_close_to_tell": 6}}, "HSE06-D3(BJ) against r²SCAN+rVV10": {"on_each_member's_sign": {"agree": 4, "disagree": 0}, "on_each_pair's_order": {"agree": 0, "disagree": 0, "too_close_to_tell": 6}, "mean_difference": 0.15, "mean_absolute_difference_as_percent_of_the_mean_size": 14.7, "mean_absolute_difference_in_changes_between_members_as_percent_of_their_mean_size": null}, "rev-vdW-DF2 against r²SCAN+rVV10": {"on_each_member's_sign": {"agree": 4, "disagree": 0}, "on_each_pair's_order": {"agree": 0, "disagree": 0, "too_close_to_tell": 6}, "mean_difference": 0.08, "mean_absolute_difference_as_percent_of_the_mean_size": 7.8, "mean_absolute_difference_in_changes_between_members_as_percent_of_their_mean_size": null}, "RPBE against r²SCAN+rVV10": {"on_each_member's_sign": {"agree": 4, "disagree": 0}, "on_each_pair's_order": {"agree": 0, "disagree": 0, "too_close_to_tell": 6}, "mean_difference": 0.372, "mean_absolute_difference_as_percent_of_the_mean_size": 36.5, "mean_absolute_difference_in_changes_between_members_as_percent_of_their_mean_size": null}}}]}